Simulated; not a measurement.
{"formula": "Rb2MgPu2Se6", "space_group": "C2/m", "property": "electric field gradients and quadrupole couplings", "method": {"name": "r²SCAN+rVV10", "program": "dft", "known_error": "In our tests on 74 crystals, none a known magnet or with a U, 83 quadrupole couplings lay typically 10% from the measured ones, but small ones can be far off, and in four salts with nearly degenerate d orbitals Fe's Mössbauer splittings were mostly 1.6 to 3 times too large."}, "notes": ["The gradients are for atoms at rest. Vzz is the tensor's principal value of largest size. A coupling is the size of eQVzz/h, for the isotope's tabulated quadrupole moment Q (Stone, IAEA, INDC(NDS)-0833, 2021). A site's number counts its element's sites in the structure's order.", "Spin–orbit coupling is left out, which can move the gradients at and beside Pu. In our tests it moved some heavy elements' by next to nothing, and Bi's in Bi₂Se₃ by over half.", "The gradients are those of the magnetic state, whose order, uneven filling of the orbitals or slight distortion can give a site a gradient or an asymmetry that the structure's symmetry forbids. Where it makes a site's atoms differ, the largest is given. An NQR line leaves out the hyperfine field of that order, which would split it.", "The remaining notes are on the crystal's structure and ground state.", "A partly filled 5f shell has several states in r²SCAN, and a calculation can end in one that is up to 0.1 eV per atom above the lowest, with another gap and another ranking of the magnetic orders.", "r²SCAN puts the filled 5f levels of plutonium too high and the empty ones too low, so the real gap may be much wider than r²SCAN's.", "With spin–orbit coupling a gap in r²SCAN+rVV10 is usually too narrow, so it needn't be nearer the real one than the gap without.", "r²SCAN+rVV10 can choose the wrong magnetic order, or give one to a crystal that really has none."], "caution": "Some of these results are doubtful; see the notes after them.", "values": {"sites": {"Rb": {"Vzz_1e21_V_per_m2": -5.02, "asymmetry": 0.03, "isotope": "87Rb", "quadrupole_coupling_size_MHz": 16.2, "highest_NQR_line_MHz": 8.1}, "Mg": {"Vzz_1e21_V_per_m2": -0.143, "asymmetry": 0.31, "Vzz_axis": "at 21° to its shortest bond (to Se)", "isotope": "25Mg", "quadrupole_coupling_size_MHz": 0.688, "highest_NQR_line_MHz": 0.202}, "Pu": {"Vzz_1e21_V_per_m2": null}, "Se1": {"Vzz_1e21_V_per_m2": -1.53, "asymmetry": 0.86}, "Se2": {"Vzz_1e21_V_per_m2": -1.97, "asymmetry": 0.49}}}, "structure": {"cell": {"a": 7.18, "b": 12.15, "c": 8.341, "beta": 105.75}, "sites": [["Rb", "4g", 0, 0.1667, 0], ["Mg", "2c", 0, 0, 0.5], ["Pu", "4h", 0, 0.3336, 0.5], ["Se", "4i", 0.2655, 0, 0.3095], ["Se", "8j", 0.2293, 0.1659, 0.6898]], "relaxed_in": "r²SCAN+rVV10", "starting_structure": "a calculated one from the Alexandria database"}, "ground_state": {"method": "r²SCAN+rVV10", "program": "dft", "energy_above_hull_meV_per_atom": 57, "magnetic_order": "ferromagnetic"}, "notes_on_the_results": {"notes": ["In 10²¹ V/m², Vzz comes out as −19.5 (asymmetry 0.64) at Pu. That isn't given as a value, since the f shell may be partly filled, and this calculation can't be relied on for which of its orbitals are filled.", "Where the asymmetry is near 1, Vzz's sign and axis say little.", "The remaining notes are on the crystal's structure and ground state.", "The ground state's moments on plutonium are the spins alone, without the orbital moments that spin–orbit coupling brings. The real moments on plutonium, and their order, may be quite different, or they may vanish."]}, "run_times": {"this_property": ["r²SCAN+rVV10 single point with electric field gradients (11 atoms, 144 k-points, spin-polarised): 72 s on 16 vCPUs (Intel Xeon)."]}}